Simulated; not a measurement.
{"formula": "CrPt3", "space_group": "Pm-3m", "property": "an error bar on a formation energy", "method": {"name": "BEEF-vdW's ensemble, starting from the crystal as relaxed in r²SCAN", "program": "VASP 6.6.1", "settings": {"compare": "elements"}, "run_in": "BEEF-vdW", "as_run": ["Energies in BEEF-vdW, by VASP. Each spread is one standard deviation over its ensemble of functionals, with the structures and densities held.", "The crystal was relaxed again in BEEF-vdW, from its ground state's magnetic order, and its volume grew by 3.7%."], "by_quantity": ["formation energy: BEEF-vdW, with its ensemble's spread"], "in_general": "The crystal, its elements and competing phases are relaxed in BEEF-vdW, a trained functional with an ensemble of variants (Wellendorff et al., 2012). Of our 124 nonmagnetic compounds, 65% had a measured enthalpy within one spread. BEEF-vdW's formation enthalpies were 0.18 eV per atom too shallow for insulators, 0.12 for carbides, nitrides and borides, and about right for intermetallics. The spread misses errors that all variants share, as in NiO. VASP gives the energies, their parts, forces and stresses, and ASE makes the ensemble's members from the parts. Our own scripts step the structures to their minima, take differences between phases, and work out the members' spread and shares."}, "notes": ["Energies in BEEF-vdW, by VASP. Each spread is one standard deviation over its ensemble of functionals, with the structures and densities held.", "It wasn't set against any competing phase.", "All the ensemble's functionals are GGAs, so its spread leaves out what a U or exact exchange would do to d or f electrons with moments. Our 124 test compounds had no moments."], "structure": {"cell": {"a": 3.9}, "sites": [["Cr", "1a", 0, 0, 0], ["Pt", "3c", 0, 0.5, 0.5]], "relaxed_in": "r²SCAN", "starting_structure": "a measured one from the Crystallography Open Database"}, "values": {"formation_energy_in_BEEF-vdW_in_eV_per_atom": -0.244, "spread_of_the_formation_energy_over_BEEF-vdW's_ensemble_in_eV_per_atom": 0.106}, "notes_on_the_results": {"notes": ["The crystal was relaxed again in BEEF-vdW, from its ground state's magnetic order, and its volume grew by 3.7%.", "Formation energy: −0.244 eV per atom, with a spread of 0.106, from antiferromagnetic bcc Cr (space group Im-3m) and fcc Pt (space group Fm-3m, ferromagnetic in BEEF-vdW, unlike the real metal)."], "on_the_method": {"uncertainty_of_the_calculation": {"formation energy": "0.11 eV per atom"}}}, "run_times": {"this_calculation": ["VASP, BEEF-vdW single point, 2 runs (16 atoms, spin-polarised): 93 s (32 k-points, light settings) and 6.6 min (196 k-points) on 32 vCPUs (AMD EPYC).", "The learned potential PET-OMat, finite-difference Hessian to precondition DFT's relaxation (16 atoms): 7 s on 4 vCPUs (Intel Xeon).", "VASP, BEEF-vdW relaxation (16 atoms, 98 k-points, spin-polarised, 4 steps): 15 min on 32 vCPUs (AMD EPYC).", "VASP, BEEF-vdW single point with its error ensemble (16 atoms, 196 k-points, spin-polarised): 6.5 min on 32 vCPUs (AMD EPYC).", "VASP, BEEF-vdW single point with its error ensemble, 2 runs (spin-polarised): 28 s (1 atom, 19×19×19 k-mesh) and 37 s (2 atoms, 4,394 k-points) on 16 vCPUs.", "Together these used 16 vCPU-hours."]}}